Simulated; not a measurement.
{"formula": "Ba2H3Cl", "space_group": "P-3m1", "property": "spin–orbit splittings at the band edges", "method": {"name": "r²SCAN with spin–orbit coupling", "program": "dft", "known_error": "In our tests on 11 semiconductors with no atom heavier than tellurium, r²SCAN's split-off energies were typically 5% under the measured ones (in Carrier and Wei, arXiv:cond-mat/0403409), while its gaps are usually too narrow, and its spin splittings have had only one test against measurement (Sakano et al., arXiv:1205.3005)."}, "notes": ["The bands, and so the gap, were made self-consistent with spin–orbit coupling, with no atom moved.", "The crystal has an inversion, which with time reversal keeps every level twofold, so no band's spins are split.", "The remaining notes are on the crystal's structure and ground state.", "The gap in r²SCAN is typically 20 to 30% too narrow, by our tests."], "structure": {"cell": {"a": 4.427, "c": 7.289}, "sites": [["Ba", "2d", "1/3", "2/3", 0.2064], ["H", "1a", 0, 0, 0], ["H", "2d", "1/3", "2/3", 0.8407], ["Cl", "1b", 0, 0, 0.5]], "relaxed_in": "r²SCAN", "starting_structure": "a calculated one, made by putting other elements into a structure from the Materials Project or the Crystallography Open Database and relaxing it with the learned potential PET-OMat"}, "values": {"r²SCAN_gap_without_the_coupling_eV": 2.56, "r²SCAN_gap_with_the_coupling_eV": 2.56, "valence_top_at": "A", "conduction_bottom_at": "L", "valence_spin_splitting_meV": 0, "valence_spin_splitting_coefficient_α_eV_Å": 0, "conduction_spin_splitting_meV": 0, "conduction_spin_splitting_coefficient_α_eV_Å": 0}, "ground_state": {"method": "r²SCAN", "program": "dft", "energy_above_hull_meV_per_atom": 3, "magnetic_order": "none"}, "notes_on_the_results": {"notes": ["Without the coupling, neither edge is a threefold level that lies clear of the other bands, so no split-off energy is given."]}, "run_times": {"this_property": ["r²SCAN+SOC single point with band energies (6 atoms, 100 k-points, with a search for the band edges over many further k-points): 3 s on 16 vCPUs (AMD EPYC)."]}}